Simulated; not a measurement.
{"property": "binding energies and charge levels of a defect pair", "host": "zinc-blende GaAs", "formula": "GaAs", "space_group": "F-43m", "defect": "As on a site of Ga next to Cu on a site of Ga", "symbol": "As_Ga–Cu_Ga", "method": "The defects' values and the gaps are calculated by DFT, and not measured. The main ones are the hybrid HSE06's, with r²SCAN's beside them where those were obtained. The program is the DFT code (and for some runs version 0.2.0), a plane-wave PAW code, at 420 eV, with one mean-value k-point in each supercell. In every functional the cell is held at r²SCAN's lattice, and the host's sites and the distances between them are r²SCAN's. At each charge r²SCAN relaxed many starts in the small cell (sites, bonds made or broken, spins and random moves), and the best of those in the main cell. HSE06 then relaxed the best few at the charges that might be stable, with further starts where a carrier might settle on one atom. In the main cell the lowest states' energies add r²SCAN's change from that k-point to a 2×2×2 mesh. Charged cells have Kumagai and Oba's correction (Phys. Rev. B 89, 195205), by our own code, with the static permittivity. Band edges are the perfect crystal's in the same functional, a hybrid's from a coarse mesh plus r²SCAN's change to a fine one, and they aren't shifted to the measured gap. As a check of the size, r²SCAN's lowest structures were relaxed again in the large cell. There is no spin–orbit coupling, dispersion term or vibrational energy. Each run's spin is collinear and fixed. Open shells with no net spin were tried only on dangling bonds in a covalent crystal, or where some moments had turned over by themselves. Holes on separate anions were mostly tried only with parallel spins, so their net spin is undecided.", "known_error": "Against 60 measured levels of pairs, most of them in Si and none a deep one in an oxide, this method's HSE06 missed by 0.09 eV on average and by at most 0.42, so close levels or spins may be in the wrong order, and 14 of the 60 came out metastable or at or beyond a band's edge. Against 18 measured binding energies HSE06 missed by 0.21 eV on average and by at most 0.74, nearly always binding too strongly. Other functionals' values weren't checked against measurements. Levels in wide-gap oxides and nitrides are probably less sure, since they move with the share of exact exchange. The large cell moved about 95% of r²SCAN's levels and bindings by 0.09 eV or less, though it tends to move a layered host's further. Searching 61 defects again, with three times the random moves, found a lower state in HSE06 for 5 of them, by 0.2 to 0.5 eV, and at 7 of 183 stable charges.", "definitions": "The two parts are nearest neighbours of their kinds of site, and an interstitial lies beside its partner or on an atom beside it. A binding energy is the separate parts' energy less the pair's, so it's positive where they attract. At a fixed charge the parts share it in the cheapest way that their counted states allow, which may leave a hole (h⁺) or an electron (e⁻) to the crystal. At a given Fermi level each has its own stable charge, and electrons come and go at that level. A neutral defect is the lowest of its neutral state and its charged ones with their carriers given to the crystal, at the band's edge or self-trapped. Each charge has the lowest sites, shape and spin that were found for it, so a level may join states on unlike sites. Levels are thermodynamic. Stable charges, structures and unlabelled values are HSE06's. A level at or just beyond an edge is of a localised state, and may lie inside the real gap, above all where HSE06's is too narrow. Another functional's values are for the same charges, from its own valence band, and may lie outside its own gap. They're left out where no such state was obtained in it, or its lowest isn't counted. A state isn't counted if a carrier has over 30% of its weight spread on the far half of the atoms, so shallow, hydrogen-like levels are missing, and such a donor or acceptor shows as charged across the gap. Nor is one in which the host breaks down at an extreme charge, by joining its anions with more holes than the parts bring or by further atoms leaving their sites, though most that have a milder charge's shape do count, as do most pairs with v_O at +2. Such states weren't searched in full. A state's energy is its cell's less the perfect cell's, with its electrons exchanged at the valence band's top and no reservoir for its atoms. Its nearest atoms are in Å from its middle. An atom's moment is the spin in its share of the cell, which can be a neighbour's dangling bond's. A small v is a vacancy.", "notes_with_values_in_HSE06_unless_they_name_another_method": [], "band_gap_eV": {"HSE06": 1.35, "r2SCAN": 0.96}, "binding_energies": {"at_fixed_charge": [{"reaction": "As_Ga(+2) + Cu_Ga(-1) → As_Ga–Cu_Ga(+1)", "binding_eV": {"HSE06": 0.78, "r2SCAN": 0.8}}, {"reaction": "As_Ga(+1) + Cu_Ga(-1) → As_Ga–Cu_Ga(0)", "binding_eV": {"HSE06": 1.22, "r2SCAN": 1.01, "r2SCAN_in_the_large_cell": 1.0}}, {"reaction": "As_Ga(+1) + Cu_Ga(-2) → As_Ga–Cu_Ga(-1)", "binding_eV": {"HSE06": 0.67, "r2SCAN": 0.66, "r2SCAN_in_the_large_cell": 0.64}}], "by_fermi_level_in_HSE06": [{"fermi_level": "the valence band's top", "reaction": "As_Ga(+2) + Cu_Ga(0) + e⁻ → As_Ga–Cu_Ga(+1)", "binding_eV": {"HSE06": 0.6}}, {"fermi_level": "mid-gap", "reaction": "As_Ga(+1) + Cu_Ga(-2) → As_Ga–Cu_Ga(0) + e⁻", "binding_eV": {"HSE06": 1.03}}, {"fermi_level": "the conduction band's bottom", "reaction": "As_Ga(0) + Cu_Ga(-2) → As_Ga–Cu_Ga(-1) + e⁻", "binding_eV": {"HSE06": 0.17}}], "between_neutral_defects_in_HSE06": {"binding_eV": {"HSE06": 1.89}, "with_their_carriers_in_the_crystal": []}, "further_apart_in_r2SCAN": {"charge": 0, "about": "Some pairings beyond nearest neighbours, on the nearest pair's kinds of site, each relaxed once at its spin, with no search. A negative energy means that it's bound more strongly.", "pairings": [{"sites_apart_Å": 5.67, "energy_above_the_nearest_pair_eV": {"r2SCAN": 0.41}}]}}, "stable_charges_in_HSE06": [1, 0, -1], "charge_transition_levels": [{"transition": "(+1/0)", "above_valence_band_eV": {"HSE06": 0.05, "r2SCAN": 0.0}, "below_conduction_band_in_HSE06_eV": 1.3}, {"transition": "(0/-1)", "above_valence_band_eV": {"HSE06": 1.04, "r2SCAN": 0.76, "r2SCAN_in_the_large_cell": 0.77}, "below_conduction_band_in_HSE06_eV": 0.31}], "levels_at_or_just_beyond_an_edge_in_HSE06": [{"transition": "(-1/-2)", "above_valence_band_eV": {"HSE06": 1.38, "r2SCAN": 1.13, "r2SCAN_in_the_large_cell": 1.13}, "below_conduction_band_in_HSE06_eV": -0.03}], "parts_alone": {"As_Ga": {"stable_charges_in_HSE06": [2, 1, 0], "charge_transition_levels": [{"transition": "(+2/+1)", "above_valence_band_eV": {"HSE06": 0.49, "r2SCAN": 0.2, "r2SCAN_in_the_large_cell": 0.22}, "below_conduction_band_in_HSE06_eV": 0.86}, {"transition": "(+1/0)", "above_valence_band_eV": {"HSE06": 0.85, "r2SCAN": 0.6, "r2SCAN_in_the_large_cell": 0.61}, "below_conduction_band_in_HSE06_eV": 0.49}]}, "Cu_Ga": {"stable_charges_in_HSE06": [0, -1, -2], "charge_transition_levels": [{"transition": "(0/-1)", "above_valence_band_eV": {"HSE06": 0.18, "r2SCAN": 0.16, "r2SCAN_in_the_large_cell": 0.14}, "below_conduction_band_in_HSE06_eV": 1.17}, {"transition": "(-1/-2)", "above_valence_band_eV": {"HSE06": 0.49, "r2SCAN": 0.42, "r2SCAN_in_the_large_cell": 0.42}, "below_conduction_band_in_HSE06_eV": 0.86}]}}, "states": [{"method": "HSE06, with r²SCAN's change to the finer mesh in its energy", "charge": 1, "stable_for_fermi_levels_eV": [0.0, 0.05], "net_spin_μB": 1, "structure": "One As lies on a 4-fold site of Ga, with 4 As at 2.47 to 2.48 Å. One Cu lies on a 4-fold site of Ga, with 4 As at 2.37 to 2.38 Å. Those two atoms are 4.00 Å apart. Its largest moments, in μB, are 0.18 on Cu, 0.15 on As and 0.15 on As.", "energy_eV": {"HSE06": -3911.448}, "of_which_Kumagai_Oba_correction_eV": 0.085, "nearest_atoms": ["As 1.41 0.03 1.41", "Cu -1.41 -0.03 -1.41", "As -2.77 1.36 -2.77", "As -0.05 1.36 -0.05", "As -0.08 -1.44 -2.79", "As -2.79 -1.44 -0.08", "As 2.87 1.40 2.87", "As 0.01 -1.44 2.83", "As 2.83 -1.44 0.01"]}, {"method": "HSE06, with r²SCAN's change to the finer mesh in its energy", "charge": 0, "stable_for_fermi_levels_eV": [0.05, 1.04], "net_spin_μB": 0, "structure": "One As lies on a 4-fold site of Ga, with 4 As at 2.47 to 2.48 Å. One Cu lies on a 4-fold site of Ga, with 4 As at 2.36 to 2.37 Å. Those two atoms are 3.98 Å apart.", "energy_eV": {"HSE06": -3911.4}, "of_which_Kumagai_Oba_correction_eV": 0, "nearest_atoms": ["As 1.41 0.04 1.41", "Cu -1.41 -0.04 -1.41", "As -0.07 1.36 -0.07", "As -0.05 -1.38 -2.81", "As -2.81 -1.38 -0.05", "As -2.76 1.36 -2.75", "As 2.87 1.40 2.87", "As 0.00 -1.43 2.82", "As 2.82 -1.43 0.00"], "next_state_found": {"method": "HSE06", "higher_by_eV": {"HSE06": 0.76}, "net_spin_μB": 2, "structure": "One As lies on a 4-fold site of Ga, with 4 As at 2.49 to 2.55 Å. One Cu lies on a 4-fold site of Ga, with 4 As at 2.37 to 2.38 Å. Those two atoms are 4.01 Å apart. Its largest moments, in μB, are 0.21 on Cu, 0.18 on As, 0.18 on As, 0.17 on As, 0.16 on As and 0.15 on As."}}, {"method": "HSE06, with r²SCAN's change to the finer mesh in its energy", "charge": -1, "stable_for_fermi_levels_eV": [1.04, 1.35], "net_spin_μB": 1, "structure": "One As lies on a 4-fold site of Ga, with 4 As at 2.49 to 2.55 Å. One Cu lies on a 4-fold site of Ga, with 4 As at 2.36 to 2.37 Å. Those two atoms are 4.00 Å apart. Its largest moments, in μB, are 0.17 on As, 0.17 on As and 0.16 on As.", "energy_eV": {"HSE06": -3910.358}, "of_which_Kumagai_Oba_correction_eV": 0.075, "nearest_atoms": ["As 1.41 0.03 1.41", "Cu -1.41 -0.03 -1.41", "As -0.07 1.37 -0.07", "As -2.81 -1.37 -0.06", "As -0.06 -1.37 -2.81", "As -2.77 1.37 -2.77", "As 2.88 1.50 2.88", "As 2.85 -1.45 -0.09", "As -0.09 -1.45 2.85"]}, {"method": "HSE06, with r²SCAN's change to the finer mesh in its energy", "charge": -2, "stable_for_fermi_levels_eV": null, "net_spin_μB": 0, "structure": "One As lies on a 4-fold site of Ga, with 4 As at 2.51 to 2.61 Å. One Cu lies on a 4-fold site of Ga, with 4 As at 2.37 to 2.38 Å. Those two atoms are 4.05 Å apart.", "energy_eV": {"HSE06": -3908.978}, "of_which_Kumagai_Oba_correction_eV": 0.317}], "search": {"charges_tried": [-4, -3, -2, -1, 0, 1, 2, 3, 4], "r2SCAN_relaxations_in_the_small_cell": 383, "r2SCAN_relaxations_in_the_main_cell": 29, "HSE06_relaxations": 8}, "host_crystal": {"lattice": "relaxed in r²SCAN", "primitive_cell_Å": ["2.8335 -2.8335 0.0000", "-2.8335 0.0000 -2.8333", "2.8335 2.8335 0.0000"], "atoms_Å": ["Ga 0.0000 0.0000 0.0000", "As 1.4167 -1.4167 -1.4167"], "static_permittivity_in_r2SCAN_xx_yy_zz": [13.6, 13.6, 13.6], "supercells": {"small": {"atoms": 64, "nearest_image_Å": 11.3}, "main": {"atoms": 216, "nearest_image_Å": 17.0, "matrix": [[3, 6, 3], [3, 0, 3], [3, 0, -3]], "k_point": [0.23, -0.23, -0.25]}, "large": {"atoms": 440, "nearest_image_Å": 23.7}}}, "run_times": ["search of many r²SCAN relaxations, four at a time, in the small cell, 13 runs (64 atoms): 812 to 2,643 s each on 16 vCPUs (AMD EPYC).", "r²SCAN relaxation, in the main cell: 72 s on 32 vCPUs (AMD EPYC).", "r²SCAN relaxation, in the main cell, 30 runs: 7 to 19 s each on one H100.", "HSE06 band edges, in the primitive cell (2 atoms): 15 s on 32 vCPUs (AMD EPYC).", "r²SCAN band edges, in the primitive cell, 2 runs (2 atoms): 6 to 25 s each on 32 vCPUs (AMD EPYC).", "HSE06 relaxation, in the main cell, 9 runs: 16 to 47 s each on one H100.", "r²SCAN single point, in the main cell on 2×2×2 k-points: 273 s on 32 vCPUs (AMD EPYC).", "r²SCAN single point, in the main cell on 2×2×2 k-points, 19 runs: 11 to 22 s each on one H100.", "r²SCAN single point, in the main cell, 7 runs: 5 to 9 s each on one H100.", "r²SCAN relaxation, in the large cell, 6 runs: 14 to 48 s each on one H100."]}